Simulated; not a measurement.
{"formula": "Na2PbSnF6", "space_group": "R3", "property": "relaxed structure and formation energy", "method": {"name": "r²SCAN", "program": "dft", "known_error": "On oxides and halides in our tests, it missed measured formation enthalpies by 0.07 eV per atom and volumes by 1% on average. Its competing phases and elements may have used any of our builds. Put on one zero, their energies agreed within 0.13 meV per atom in nine of ten, but about one magnetic run in fifty ended in another state."}, "notes": ["A learned potential took the relaxation's first steps, and DFT finished it. No distortion of lower symmetry was looked for, except any that an order of spins or orbitals brings, so the crystal may be unstable against one.", "The values with spin–orbit coupling rest on a further run, with no atom moved. All the others leave it out. In our tests on four compounds of Pb, formation energies lay 0.12 eV per atom below measured enthalpies on average without the coupling, and 0.03 below with it.", "The hull is built from a list of measured and predicted phases of these elements, in the same method. Most of those were relaxed by a learned potential and then loosely by DFT, which in a few left the potential's cell as it was.", "Without spin–orbit coupling, which lowers free atoms of Tl, Pb, Bi and Po, the cohesive energy is too high.", "A label such as Na1 counts that element's sites, in the structure's order.", "The formation energy is relative to bcc Na, fcc Pb, grey Sn and F₂ molecules.", "Our list of phases has no other structure of this formula, so none was compared.", "Without spin–orbit coupling, the gap in r²SCAN of a halide of Tl or Pb is typically about 10% too narrow.", "With spin–orbit coupling a gap in r²SCAN is usually too narrow, so it needn't be nearer the real one than the gap without."], "values": {"formation_energy_eV_per_atom": -2.655, "energy_above_hull_meV_per_atom": 36, "cohesive_energy_eV_per_atom": 4.01, "band_gap_eV": 4.17, "gap_is_direct": true, "least_direct_gap_eV": 4.17, "density_g_per_cm3": 5.09, "volume_Å3_per_atom": 15.86, "magnetic_order": "none", "formation_energy_with_spin_orbit_eV_per_atom": -2.618, "band_gap_with_spin_orbit_eV": 3.86, "least_direct_gap_with_spin_orbit_eV": 3.86, "dimensions_of_bonding": 3, "is_polar": true, "nearest_neighbours_Å": {"Sn–F": 2.14, "Na–F": 2.22, "Pb–F": 2.29}, "neighbours": {"Na1": "6 F (3 at 2.28 and 3 at 2.31 Å) [NaF₆ octahedron, angles 76 to 113°]", "Na2": "6 F (3 at 2.22 and 3 at 2.35 Å) [NaF₆ octahedron, angles 71 to 109°]", "Pb": "6 F (3 at 2.29 and 3 at 2.71 Å)", "Sn": "6 F (3 at 2.14 and 3 at 2.70 Å) [SnF₃ trigonal pyramid]", "F1": "1 Sn at 2.14 Å, 2 Na at 2.28 and 2.35 Å and 1 Pb at 2.71 Å", "F2": "2 Na at 2.22 and 2.31 Å, 1 Pb at 2.29 Å and 1 Sn at 2.70 Å"}, "shortest_distances_of_other_pairs_Å": {"Na–Sn": 3.21, "Na–Pb": 3.21}, "lowest_mixture_of_other_formulas": [{"formula": "Na4Sn3F10", "space_group": "C2/c", "share_of_atoms": 0.567, "formation_energy_eV_per_atom": -2.701, "structure_is_from": "the Materials Project"}, {"formula": "PbF2", "space_group": "Fm-3m", "share_of_atoms": 0.3, "formation_energy_eV_per_atom": -2.557, "structure_is_from": "the Materials Project"}, {"formula": "NaF", "space_group": "Fm-3m", "share_of_atoms": 0.133, "formation_energy_eV_per_atom": -2.951, "structure_is_from": "the Materials Project"}], "energy_above_that_mixture_meV_per_atom": 36}, "structure": {"cell": {"a": 6.195, "c": 14.312}, "sites": [["Na", "3a", 0, 0, 0], ["Na", "3a", 0, 0, 0.5007], ["Pb", "3a", 0, 0, 0.2246], ["Sn", "3a", 0, 0, 0.725], ["F", "9b", 0.0424, 0.2719, 0.6231], ["F", "9b", 0.0415, 0.6047, 0.78]], "relaxed_in": "r²SCAN", "before_relaxation": {"source": "a calculated one from the Alexandria database", "space_group": "R3", "cell": {"a": 6.227, "c": 15.126}, "sites": [["Na", "3a", 0, 0, 0], ["Na", "3a", 0, 0, 0.4974], ["Pb", "3a", 0, 0, 0.2171], ["Sn", "3a", 0, 0, 0.7156], ["F", "9b", 0.034, 0.2787, 0.6157], ["F", "9b", 0.0404, 0.6229, 0.7764]]}}, "notes_on_the_results": {"notes": ["Through its 6 F, Na1 shares a face with 1 Pb, edges with 3 Sn, and corners with 6 Na (Na–F–Na 136 to 144°) and 3 Pb. Through its 6 F, Na2 shares a face with 1 Sn, edges with 3 Pb, and corners with 6 Na (Na–F–Na 136 to 144°) and 3 Sn. Through its 6 F, Pb shares a face with 1 Na, edges with 3 Na, and corners with 3 Na and 6 Sn. Through its 6 F, Sn shares a face with 1 Na, edges with 3 Na, and corners with 3 Na and 6 Pb.", "No moments survive from a start with parallel spins.", "The band gap is direct, at the zone-boundary point k = (0, 0.5, 1). Here k is in the reciprocal axes of the conventional cell."]}, "run_times": {"relaxation_and_ground_state": ["The learned potential PET-MAD, first guess at the structure, which DFT may not use (10 atoms): 13 s on 4 vCPUs (Intel Xeon).", "r²SCAN single point, 3 runs (10 atoms): from 6 s (50 k-points) to 26 s (7×7×7 k-mesh) on 4 vCPUs (Intel Xeon), summing to 54 s.", "r²SCAN relaxation (10 atoms, 4×4×4 k-mesh, 7 steps): 27 s on 4 vCPUs (Intel Xeon).", "r²SCAN single point with band energies, 2 runs (10 atoms, 4×4×4 k-mesh): 19 s (bands at 38 k-points) and 33 s (bands at 82 k-points) on 4 vCPUs (Intel Xeon).", "r²SCAN+SOC single point with band energies (10 atoms, 50 k-points, bands at 8 k-points): 15 s on 4 vCPUs (Intel Xeon).", "r²SCAN+SOC single point with band energies (10 atoms, 50 k-points, with a search for the band edges over many further k-points): 9 s on 16 vCPUs (Intel Xeon).", "Together these used 13 vCPU-minutes."]}}